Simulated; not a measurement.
{"step": "HI* → H* + I*", "face": "Al₃Sc(111)", "about": "Part of a network of reactions for the thermal atomic layer deposition of Al3Sc on itself. The slab was cut from the crystal at rev-vdW-DF2's lattice (a = 4.094 Å), and is 7.3 Å thick, with its lowest 50% of atoms held and Al and Sc outermost. In rev-vdW-DF2 it had the lowest surface energy of 9 endings of 5 low-index faces that aren't polar, each in its smallest cell, at chemical potentials midway between those of the film's equilibria with its two neighbouring solids. In rev-vdW-DF2's tests of this slab with Cl, CO and an adatom, a finer k-mesh than the energies' moved an energy of adsorption by up to 0.03 eV (2.3%), a wider cell (where the site was the same) by 0.04 eV (2.8%), and more held layers by 0.11 eV (7.6%), where the percentages are of those energies' mean size.", "method": "Plane-wave PAW DFT in our DFT code. rev-vdW-DF2 made the structures and vibrations, from starts that learned potentials proposed, and r²SCAN+rVV10, optB88-vdW and RPBE are single points on those structures. optB88-vdW is close kin to rev-vdW-DF2, so their agreement shows little, and RPBE has no dispersion, so it binds large fragments too weakly. A star marks what is adsorbed. Each fragment is alone in its cell on a clean face, where a film that grows is crowded and rough. Energies are electronic, with no zero-point energy unless they say so. The slab is Al48Sc16, with its lowest 32 atoms held, in a cell of 1.16 nm² by 25 Å, with a dipole correction. Its k-mesh is 2×2 shifted for structures and 3×3 shifted for energies, which are extrapolated from a Gaussian smearing of 0.2 eV. Each energy had a search for lower electronic states. rev-vdW-DF2's also tested for a magnet, and the other methods have spin only where it found one. Wavenumbers are with the slab held still, so by the reduced mass the stretch of a bond to one of its atoms is too low, by up to about half where that atom is much the lighter. Reactants and products are each at their lowest found, and apart, from runs that aren't among those timed here. Free molecules and solids were relaxed in rev-vdW-DF2 too, in cells and meshes of their own, and each method has one cutoff for them and the slab. Atoms count as bonded within 1.22 times the sum of their covalent radii plus 0.1 Å, and hollows of different stacking aren't told apart.", "search": "The learned potential PET-MAD began 18 scans and 40 guesses with the bonds half made, and refined the lowest, which it also tried at 24 other places. Another learned potential climbed from 32 copies of the lowest tops. DFT tried 2 of the lowest paths, and a lower one may exist. Moves between sites and conformers are taken to be faster than the step. One calculator jumped between all these structures, which is the likely cause of any warning on its trajectory's energy.", "known_errors": ["Against 15 barriers of small molecules on Ru, Rh, Ir and NiAl, derived from measurements (three are those of functionals that match molecular beams, one of them RPBE), the mean absolute error was 0.41 eV (46% of the mean size) in rev-vdW-DF2, 0.50 (55%) in r²SCAN+rVV10, 0.35 (39%) in optB88-vdW and 0.16 (18%) in RPBE. On average rev-vdW-DF2 put the 7 from the gas 0.56 eV (77%) too low, the 5 splittings on the surface 0.29 eV (31%) too low and the 3 recombinations 0.28 eV (22%) too high. In rev-vdW-DF2, 29 differences between them of over 0.2 eV (0.87 on average) were 58% off, and 86% had the right sign. So rev-vdW-DF2 missed our pass mark (0.2 eV and 25%, with differences under 50% off and 85% right in sign). RPBE met it. Trends between faces are barely tested. No measured case had a halogen, a precursor or a large ligand, or was on Mo or a silicide.", "A random 162 steps were searched again on PET-MAD alone, about three times as hard and from another seed. In rev-vdW-DF2 its top was over 0.1 eV lower (about 14% of a typical barrier) in 24, and that much higher in 11. Only 10 of the lower ones were converged saddles that lead to the products, and those were at most 0.5 eV lower.", "As a test of the program alone, VASP made r²SCAN+rVV10 single points on the same structures for 1099 steps of smaller fragments without spin. Its barriers differed from our DFT code's by a mean 0.004 eV (0.6% of their mean size), and by at most 0.03."], "outcome": "The top is a saddle that was converged on DFT's forces, with a negative curvature along its mode. DFT relaxations from its two sides gave the structures before and after it. Those could stop at 0.05 eV/Å, so either may be a shelf and no true minimum. The saddle's mode hardly changes the reacting I–H distance, so it's mainly another motion, such as a turn, a slide or an approach to the slab.", "top_above_the_reactants_eV": {"rev-vdW-DF2": 0.11, "r²SCAN+rVV10": 0.09, "optB88-vdW": 0.11, "RPBE": 0.09, "range": "0.02 eV, of values near zero (0.02 eV without RPBE)"}, "top_above_the_free_molecule_eV": {"rev-vdW-DF2": -0.43, "r²SCAN+rVV10": -0.43, "optB88-vdW": -0.45, "RPBE": -0.01, "range": "0.44 eV, 133% of their mean size (0.02 eV without RPBE)", "signs": "too near zero to tell"}, "reaction_energy_eV": {"rev-vdW-DF2": -1.83, "r²SCAN+rVV10": -1.99, "optB88-vdW": -1.85, "RPBE": -1.68, "range": "0.31 eV, 17% of their mean size (0.16 eV without RPBE)", "signs": "agree"}, "rates": {"about": "By transition-state theory, at kT/h over the highest in free energy of the top and the two sides, with no tunnelling, diffusion or count of equivalent paths. Where two fragments meet, a constant is per site, and is to be multiplied by both coverages. The adsorbate's atoms vibrate harmonically on a rigid slab, with imaginary modes and those under 50 cm⁻¹ raised to that, which understates the entropy of what is loosely bound.", "°C": [200, 300, 400], "forward": {"rev-vdW-DF2_zero_point_change_to_the_top_eV": -0.02, "rev-vdW-DF2_prefactor_over_the_top_at_300_°C_per_s": "9.2e+12", "log10_rate_constant_per_s": {"rev-vdW-DF2": [12.0, 12.2, 12.4], "r²SCAN+rVV10": [12.2, 12.4, 12.5], "optB88-vdW": [12.0, 12.2, 12.4], "RPBE": [12.2, 12.4, 12.5], "range": [0.2, 0.2, 0.1], "range_without_RPBE": [0.2, 0.2, 0.1]}}, "backward": {"rev-vdW-DF2_zero_point_change_to_the_top_eV": -0.03, "rev-vdW-DF2_prefactor_over_the_top_at_300_°C_per_s": "5.5e+13", "log10_rate_constant_per_s": {"rev-vdW-DF2": [-6.6, -3.0, -0.5], "r²SCAN+rVV10": [-8.1, -4.2, -1.5], "optB88-vdW": [-6.9, -3.2, -0.6], "RPBE": [-4.9, -1.6, 0.8], "range": [3.2, 2.6, 2.3], "range_without_RPBE": [1.5, 1.2, 1.0]}}, "from_the_gas": {"about": "Of an ideal gas that is trapped at every collision, and then either leaves or takes this step, on 15 sites a nm².", "collisions_per_site_and_s_at_10_Pa": [7100.0, 6500.0, 6000.0], "log10_chance_per_collision": {"rev-vdW-DF2": [0.0, 0.0, 0.0], "r²SCAN+rVV10": [0.0, 0.0, 0.0], "optB88-vdW": [0.0, 0.0, 0.0], "RPBE": [-1.7, -1.6, -1.5], "range": [1.7, 1.6, 1.5], "range_without_RPBE": [0.0, 0.0, 0.0]}}}, "in_rev-vdW-DF2": {"apart": {"HI*": "I to 1 Sc", "H*": "H to 2 Al and 1 Sc", "I*": "I to 2 Al and 1 Sc"}, "along_the_path": {"before": {"eV_against_the_top_on_the_structures_mesh": -0.11, "parting_I1–H2_Å": 1.67, "bonded": "I to 1 Sc"}, "top": {"eV_against_the_top_on_the_structures_mesh": 0.0, "parting_I1–H2_Å": 1.65, "bonded": "I to 1 Sc"}, "after": {"eV_against_the_top_on_the_structures_mesh": -1.9, "parting_I1–H2_Å": 3.37, "bonded": "I to 2 Al and 1 Sc; H to 2 Al and 1 Sc"}}, "at_the_top": {"bonds_to_the_slab_Å": {"I1–Sc(s)": [3.2]}, "own_bonds_Å": {"I1–H2": 1.65}, "bader_charge_e": -0.05, "bader_charges_e": {"I1": -0.01, "H2": -0.04}, "work_function_eV": {"clean": 4.43, "with_it": 4.17}, "d_band_centre_of_the_bonded_atoms_when_clean_eV": 1.95, "largest_move_of_a_slab_atom_Å": 0.09, "wavenumbers_cm-1": "395i 22 24 51 129 1951", "structure_Å": "I1 0.00 0.00 3.08; H2 0.81 1.36 2.61; Sc(s) -0.06 -0.18 -0.11"}}, "notes": ["No barrier was sought between the gas and its adsorbed state."], "run_times": ["a search for a fragment's poses with the learned potential PET-MAD (66 atoms): 160 s on 16 vCPUs (AMD EPYC).", "a search for a step's saddles with the learned potential PET-MAD (66 atoms): 854 s on 16 vCPUs (AMD EPYC).", "rev-vdW-DF2 search for a saddle and its ends in our DFT code, with the learned potential PET-MAD choosing the steps, 2 runs (66 atoms): 350 to 406 s each on 16 vCPUs (AMD EPYC).", "rev-vdW-DF2 relaxation of a slab in our DFT code (64 atoms): 17 s on 16 vCPUs (AMD EPYC).", "rev-vdW-DF2 single point on a slab in our DFT code, with a search for lower electronic states, 3 runs (64 to 66 atoms): 14 to 185 s each on 16 vCPUs (AMD EPYC).", "r²SCAN+rVV10 single point on a slab in our DFT code, with a search for lower electronic states, 2 runs (64 to 66 atoms): 59 to 97 s each on 16 vCPUs (AMD EPYC).", "optB88-vdW single point on a slab in our DFT code, with a search for lower electronic states, 2 runs (64 to 66 atoms): 23 to 55 s each on 16 vCPUs (AMD EPYC).", "RPBE single point on a slab in our DFT code, with a search for lower electronic states, 2 runs (64 to 66 atoms): 12 to 25 s each on 16 vCPUs (AMD EPYC).", "searches for saddles and their ends with a learned potential, and not DFT (66 atoms): 15 s on one shared H100.", "rev-vdW-DF2 force constants of an adsorbate by finite differences in our DFT code (66 atoms): 159 s on 16 vCPUs (AMD EPYC)."]}